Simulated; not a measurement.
{"formula": "BaTiO3", "space_group": "Pm-3m", "property": "barrier to an ion's migration", "of": {"ion": "Ba", "charge": 2, "mechanism": "vacancy", "path": "the easiest"}, "method": {"name": "a search for hops in the learned potential PET-MAD, which gave no path to be calculated in r²SCAN", "program": "UPET 0.3.1 and ASE 3.30", "known_error": "For doubly charged ions in crystals without moments we have compared only four barriers with measurements, which plain r²SCAN missed by 0.1 to 0.3 eV, three of them too low."}, "notes": ["The search ran in the learned potential PET-MAD, in a supercell of 80 atoms that repeats every 11.3 Å, with the crystal's lattice held. The potential has no notion of charge.", "Every barrier, place, length and energy here, but the perfect crystal's, comes from structures that the learned potential relaxed and DFT didn't.", "Within one search, any second potential only recalculates the energies, with no atom moved, and its figures aren't given here.", "The remaining notes are on the crystal's structure and ground state.", "A measured crystal that otherwise matches it is reported with a distortion to a lower symmetry, which the calculated one lacks.", "The crystal lies 9 meV per atom above another structure of this formula, a measured one (COD 9016624) in space group R3m.", "A real form can lie above another if it is made at high pressure or temperature. DFT can also misrank two forms, as r²SCAN puts rutile above anatase, and hcp Co above bcc.", "The gap in r²SCAN is typically 20 to 30% too narrow, by our tests."], "caution": "Some of these results are doubtful; see the notes after them.", "structure": {"cell": {"a": 3.994}, "sites": [["Ba", "1a", 0, 0, 0], ["Ti", "1b", 0.5, 0.5, 0.5], ["O", "3c", 0, 0.5, 0.5]], "relaxed_in": "r²SCAN", "starting_structure": "a calculated one from the Materials Project"}, "values": {"barrier_eV": null}, "measured": ["The measured activation energy for migration of its O atoms is 0.7 eV, by way of vacancies, from 466 to 1,273 K, from measured and published diffusion coefficients (assessed by Kessel et al., Physical Chemistry Chemical Physics, 2015).", "An activation energy can include the energy of making or freeing the defect that moves, and is a mean over the paths that are taken."], "ground_state": {"method": "r²SCAN", "program": "dft", "energy_above_hull_meV_per_atom": 9, "magnetic_order": "none"}, "notes_on_the_results": {"notes": ["No barrier is given, since the search in the learned potential found no path through the crystal among the hops of up to 6.3 Å that it screened. It dropped 2 of those, for lying over about 5 eV halfway or for sliding to another resting place. Longer hops weren't tried.", "In PET-MAD the perfect supercell is slightly unstable: relaxed from small random shifts, its atoms end up to 0.12 Å from their sites, and its energy falls by 6.8 meV per atom, or 0.55 eV in all. The hops are those of the distorted supercell, with one of each kind standing for the rest."]}, "run_times": {"this_property": ["The learned potential PET-MAD, relaxations and nudged elastic bands for a vacancy's hops (79 atoms, minima and saddles relaxed again with 319 atoms): 55 s on 16 vCPUs (Intel Xeon)."]}}